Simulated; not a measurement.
{"formula": "MnBO3", "space_group": "C2/c", "property": "magnetic ground state among collinear orders", "method": {"name": "r²SCAN+U (U = 1.7 eV on Mn)", "program": "dft", "known_error": "On oxides and halides with a U in our tests, it told rightly whether a magnet has a net moment or is an antiferromagnet in 158 of 184, missed measured ordered moments by 0.3 μB on average, and gave an order to 10 of 11 that really have none. Its competing phases and elements may have used one too. Put on one zero, their energies agreed within 0.13 meV per atom in nine of ten, but about one magnetic run in fifty ended in another state."}, "notes": ["The moments are spins alone, and a site's is that within a sphere whose radius is about 0.4 of its atom's shortest bond.", "In our tests on oxides, the gap in r²SCAN with a U missed measured ones by 0.5 eV on average, and was about as often too wide as too narrow."], "caution": "Some of these results are doubtful; see the notes after them.", "structure": {"cell": {"a": 8.234, "b": 4.543, "c": 5.825, "beta": 122.88}, "sites": [["Mn", "4c", 0.25, 0.25, 0], ["B", "4e", 0, 0.2352, 0.25], ["O", "4e", 0, 0.5404, 0.25], ["O", "8f", 0.1507, 0.0871, 0.2653]], "relaxed_in": "r²SCAN+U (U = 1.7 eV on Mn)", "starting_structure": "a calculated one from the Materials Project"}, "values": {"magnetic_order": "ferromagnetic", "kind_of_order_is_decided_in_this_method": true, "net_moment_μB_per_formula_unit": 4.0, "magnetisation_T": 1.02, "site_moments_μB": {"Mn": 3.41}, "list_of_orders": [{"order": "parallel spins", "energy_meV_per_magnetic_atom": 0}, {"order": "spins opposed in none of the Mn–Mn pairs at 3.52 Å, half at 3.69 Å and none at 4.54 Å", "energy_meV_per_magnetic_atom": 4.2}, {"order": "spins opposed in none of the Mn–Mn pairs at 3.52 Å, half at 3.69 Å and all at 4.54 Å", "energy_meV_per_magnetic_atom": 9.4}, {"order": "spins opposed in none of the Mn–Mn pairs at 3.52 Å, all at 3.69 Å and none at 4.54 Å", "energy_meV_per_magnetic_atom": 9.7}, {"order": "spins opposed in all of the Mn–Mn pairs at 3.52 Å, none at 3.69 Å and none at 4.54 Å", "energy_meV_per_magnetic_atom": 10.9}]}, "ground_state": {"method": "r²SCAN+U", "program": "dft", "energy_above_hull_meV_per_atom": 0}, "notes_on_the_results": {"notes": ["By their coarse meshes of k-points, the list's energies can be several meV off.", "This is the lowest state found from nine collinear starts. The list's distances and energies, per Mn, are from rougher runs with fewer k-points, on the structure relaxed from parallel spins. With the two compared states relaxed and with the full k-points, the best other state of short period lies 7.6 meV per Mn higher. An order that turns over less often, as with two layers up and two down, lies closer to parallel spins, at +3.3 meV per Mn with the full k-points, but isn't counted as the best other state. The gap depends on the magnetic order: on the k-points of the final runs in r²SCAN+U, an order with opposed spins at +7.6 meV per Mn has a gap about 0.5 eV wider than the given order's. The list leaves out further states, from +9.9 up.", "The electrons with a U may settle in several states, and this is the lowest that a search found in this cell."]}}